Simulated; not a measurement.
{"formula": "Ba3O2S", "space_group": "P-3m1", "property": "large polarons", "method": {"name": "r²SCAN, by Fröhlich's model and Feynman's solution of it, from the band masses, the Born charges and the vibrations at Γ", "program": "dft", "known_error": "In our tests on six simple semiconductors and halides, the electrons' coupling lay within 20% of the value that follows from measurements in five (listed by Devreese, arXiv:cond-mat/0004497) and was half of it in CuCl (whose measured phonon we took from memory), and holes, edges of d or f bands and compounds of Pb, Bi or Po weren't tested."}, "notes": ["Masses are in electron masses, at the polar phonons' energy from each band edge, and α is the Fröhlich coupling. The model leaves out short-range forces, which can trap a carrier whatever its α.", "The remaining notes are on the crystal's structure and ground state.", "The gap in r²SCAN is typically 20 to 30% too narrow, by our tests."], "values": {"electron_frohlich_coupling": 2.85, "electron_polaron_binding_meV": 121, "electron_polaron_mass_m_e": 0.95, "hole_frohlich_coupling": 4.85, "hole_polaron_binding_meV": 213, "hole_polaron_mass_m_e": null, "mean_longitudinal_polar_phonon_meV": 41}, "structure": {"cell": {"a": 4.107, "c": 10.147}, "sites": [["Ba", "1a", 0, 0, 0], ["Ba", "2d", "1/3", "2/3", 0.3024], ["O", "2d", "1/3", "2/3", 0.8487], ["S", "1b", 0, 0, 0.5]], "relaxed_in": "r²SCAN", "starting_structure": "a calculated one from the Open Quantum Materials Database"}, "ground_state": {"method": "r²SCAN", "program": "dft", "energy_above_hull_meV_per_atom": 76, "magnetic_order": "none"}, "notes_on_the_results": {"notes": ["ε∞ is 4.24 and ε₀ is 43.9, and 1/ε∞ − 1/ε₀, as a mean over directions, is 0.212. The longitudinal polar modes that screen most lie at about 41 meV.", "Electrons, at M: the conductivity mass is 0.50, and α uses ⟨√m⟩² = 0.53. Summed over the polar modes, α is 2.85, and with a mean phonon of 41 meV the length √(ħ/2mω) is 13.2 Å. The polaron is bound by 121 meV, and its mass is 0.95. By direction and band, the masses run from about 0.36 to 1.3 or more, so one mass stands for them only roughly.", "Holes, at Γ: the conductivity mass is 1.7, and α uses ⟨√m⟩² = 1.6, over 2 bands. Summed over the polar modes, α is 4.85, and with a mean phonon of 41 meV the length √(ħ/2mω) is 7.7 Å. The polaron is bound by 213 meV, and its mass is 6.8. The bands' mixing, which is left out, would make the polaron heavier. By direction and band, the masses run from about 0.45 to 5.6 or more, so one mass stands for them only roughly. The band is no ellipsoid, and by a rough estimate its warping could change the polaron's mass by over a fifth. So the polaron's mass counts as no value. Another valley at M, 0.12 eV further from the gap, is left out.", "Each band within 0.12 eV of an edge is calculated out to 0.4 Å⁻¹ from it, and interpolated smoothly between the calculated directions. The conductivity mass is from the carriers' mean squared speed in those bands, by Boltzmann's weights. Their kT is set to two fifths of the phonons' energy, so that a parabolic band's current would be carried at that energy.", "For the coupling and the range of masses, a band is taken as a parabola in each direction, which understates α and the polaron's mass where it flattens further out. Where it doesn't reach the phonons' energy, the parabola is fitted where it comes nearest to that, and is rough. In the coupling, a split-off band counts by its Boltzmann factor at 300 K, or is left out if it's over 0.04 eV away and flat in some direction. A polaron's mass is the conductivity mass times the factor that Feynman's whole solution gives for the ellipsoid that best fits its band."]}, "run_times": {"this_property": ["r²SCAN DFPT Γ-point phonons, permittivity and Born charges with their ground state (6 atoms, 144 k-points, further k-points of its own for the field's response): 12 s on 16 vCPUs (Intel Xeon).", "r²SCAN single point with band energies, 4 runs (6 atoms, 72 k-points): from 8 s (bands at 7 k-points) to 15 s (bands at 56 k-points) on 4 vCPUs (Intel Xeon), summing to 46 s.", "Together these used 6.3 vCPU-minutes."]}}